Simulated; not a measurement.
{"formula": "LaCo2Cu", "space_group": "R3m", "property": "relaxed structure and formation energy", "method": {"name": "r²SCAN", "program": "dft", "known_error": "On magnetic metals in our tests, it missed measured formation enthalpies by 0.08 eV per atom and volumes by 2% on average. Its competing phases and elements may have used any of our builds. Put on one zero, their energies agreed within 0.13 meV per atom in nine of ten, but about one magnetic run in fifty ended in another state."}, "notes": ["A learned potential took the relaxation's first steps, and DFT finished it. No distortion of lower symmetry was looked for, except any that an order of spins or orbitals brings, so the crystal may be unstable against one.", "The hull is built from a list of measured and predicted phases of these elements, in the same method. Most of those were relaxed by a learned potential and then loosely by DFT, which in a few left the potential's cell as it was.", "In our tests the cohesive energies of 22 transition metals missed by 0.4 eV per atom on average, and a compound carries its elements' errors in proportion.", "The states at the Fermi level are averaged over about 0.1 eV.", "A label such as Co1 counts that element's sites, in the structure's order.", "The formation energy is relative to double hcp La, ferromagnetic fcc Co (lower in r²SCAN than its usual form) and fcc Cu.", "Our list of phases has no other structure of this formula, so none was compared.", "r²SCAN puts the magnetic metals Cr, Fe and Co too low in energy beside many of their compounds, so one that has been made can seem unstable, most of all where that element is among its competing phases. In our tests, the formation energies of CoSb, Co₂P, Zr₂Co, HfCo₂, FeGe, FeSi and Cr₃Si lay about 0.1 to 0.2 eV per atom above measured ones, but those of Pt's alloys with Cr or Fe (CrPt₃, FePt, FePt₃ and Fe₃Pt) lay about as far below.", "r²SCAN can give a metal moments that are too large, or that the real one lacks, and can choose the wrong order."], "values": {"formation_energy_eV_per_atom": -0.022, "energy_above_hull_meV_per_atom": 70, "cohesive_energy_eV_per_atom": 4.34, "band_gap_eV": 0.0, "states_at_fermi_level_per_eV_per_atom": 0.67, "unenhanced_sommerfeld_coefficient_mJ_per_K2_per_mol_of_atoms": 1.59, "density_g_per_cm3": 7.36, "volume_Å3_per_atom": 18.06, "magnetic_order": "antiferromagnetic", "kind_of_order_is_decided_in_this_method": true, "net_moment_μB_per_formula_unit": 0.0, "dimensions_of_bonding": 3, "is_polar": true, "nearest_neighbours_Å": {"Co–Co": 2.36, "Co–Cu": 2.43, "La–Co": 2.91}, "neighbours": {"La": "10 Co at 2.91 to 3.57 Å and 4 Cu (1 at 2.97 and 3 at 3.13 Å)", "Co1": "3 Co at 2.36 Å, 3 Cu at 2.50 Å and 4 La (1 at 2.91 and 3 at 3.16 Å)", "Co2": "3 Co at 2.36 Å, 3 Cu at 2.43 Å and 6 La (3 at 3.32 and 3 at 3.57 Å)", "Cu": "6 Co (3 at 2.43 and 3 at 2.50 Å) and 4 La (1 at 2.97 and 3 at 3.13 Å)"}, "lowest_mixture_of_other_formulas": [{"formula": "LaCo3", "space_group": "R-3m", "share_of_atoms": 0.45, "formation_energy_eV_per_atom": -0.036, "structure_is_from": "Alexandria"}, {"formula": "LaCu2", "space_group": "P6/mmm", "share_of_atoms": 0.375, "formation_energy_eV_per_atom": -0.195, "structure_is_from": "the Materials Project"}, {"formula": "LaCo13", "space_group": "Fm-3c", "share_of_atoms": 0.175, "formation_energy_eV_per_atom": -0.012, "structure_is_from": "the Materials Project"}], "energy_above_that_mixture_meV_per_atom": 70}, "structure": {"cell": {"a": 4.072, "c": 15.093}, "sites": [["La", "3a", 0, 0, 0], ["Co", "3a", 0, 0, 0.193], ["Co", "3a", 0, 0, 0.5116], ["Cu", "3a", 0, 0, 0.8035]], "relaxed_in": "r²SCAN", "before_relaxation": {"source": "a calculated one from the Alexandria database", "space_group": "R3m", "cell": {"a": 4.085, "c": 14.969}, "sites": [["La", "3a", 0, 0, 0], ["Co", "3a", 0, 0, 0.1941], ["Co", "3a", 0, 0, 0.5171], ["Cu", "3a", 0, 0, 0.8038]]}}, "run_times": {"relaxation_and_ground_state": ["The learned potential PET-OMat, first guess at the structure, which DFT may not use (4 atoms): 9 s on 4 vCPUs (AMD EPYC).", "r²SCAN single point, 9 runs: from 8 s (4 atoms, 196 k-points, spin-polarised) to 40 s (8 atoms, 392 k-points, spin-polarised, light settings) on 4 vCPUs (AMD EPYC), summing to 2.5 min.", "r²SCAN single point, 7 runs (spin-polarised): from 15 s (8 atoms, 350 k-points, light settings) to 59 s (16 atoms, 256 k-points, light settings) on 16 vCPUs (AMD EPYC), summing to 3.5 min.", "r²SCAN relaxation, 5 runs (spin-polarised): from 9 s (4 atoms, 675 k-points, 2 steps) to 31 s (4 atoms, 4,000 k-points, 4 steps) on 16 vCPUs (AMD EPYC), summing to 97 s.", "r²SCAN single point (4 atoms, 675 k-points, spin-polarised, light settings): 47 s on 4 vCPUs (AMD EPYC).", "r²SCAN single point with band energies (8 atoms, 2,000 k-points, bands at 208 k-points, spin-polarised): 43 s on 16 vCPUs (AMD EPYC).", "Together these used 1.8 vCPU-hours."]}}